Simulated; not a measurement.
{"formula": "Bi3ScO7", "space_group": "C222_1", "property": "quasiparticle band gap", "method": {"name": "G₀W₀ from HSE06, without phonons or spin–orbit coupling", "program": "dft", "known_error": "We have no test from so narrow a gap in HSE06, and in our tests on nine simple compounds of Tl, Pb or Bi, G₀W₀ from r²SCAN was 0.7 eV too wide on average without spin–orbit coupling."}, "notes": ["Spin–orbit coupling on Bi can narrow the gap by tenths of an eV or more where its p or d states form a band edge, above all a degenerate one.", "The DFT code gives the quasiparticle levels, and our own scripts extrapolate them in plane waves and k-points and interpolate them onto a denser mesh of k-points.", "Coordinates of k are in the reciprocal axes of the conventional cell."], "caution": "Some of these results are doubtful; see the notes after them.", "values": {"band_gap_eV": 0.26, "gap_type": "indirect", "valence_top_at": "Γ", "conduction_bottom_at": "zone-boundary point k = (0.5, 0.5, 0)", "least_direct_gap_eV": 0.45, "least_direct_gap_at": "zone-boundary point k = (0.5, 0.5, 0)", "numerical_error_eV": 0.06, "quasiparticle_weight_at_valence_top": 0.66, "quasiparticle_weight_at_conduction_bottom": 0.67, "gap_between_the_same_states_in_HSE06_eV": 0.1, "gap_between_the_same_states_with_bare_exchange_eV": 3.2, "band_gap_with_spin_orbit_eV": null}, "structure": {"cell": {"a": 7.759, "b": 10.566, "c": 7.603}, "sites": [["Bi", "4a", 0.0443, 0, 0], ["Bi", "8c", 0.231, 0.2663, 0.7655], ["Sc", "4a", 0.5089, 0, 0], ["O", "4b", 0, 0.148, 0.25], ["O", "4b", 0, 0.5857, 0.25], ["O", "4b", 0, 0.8496, 0.25], ["O", "8c", 0.1937, 0.3584, 0.0417], ["O", "8c", 0.2146, 0.386, 0.445]], "relaxed_in": "r²SCAN", "starting_structure": "a calculated one from the Alexandria database"}, "ground_state": {"method": "r²SCAN", "program": "dft", "energy_above_hull_meV_per_atom": 91, "band_gap_eV": 0.0, "band_gap_with_spin_orbit_eV": 0.0, "magnetic_order": "none"}, "notes_on_the_results": {"notes": ["On 128 k-points, with the screening and the empty bands cut off at 100 eV, G₀W₀'s gap is an unconverged 0.22 eV. Extrapolating the mesh, from 48 and 128 points, changes that by +0.01 eV. Extrapolating the basis, by runs with harder PAW files and cutoffs of up to 260 eV on a coarser mesh, and by a remainder that is fitted to higher cutoffs in small cells, changes it by +0.03 eV. The numerical error is about ±0.06 eV, mostly from the basis.", "A gap as narrow as HSE06's screens too strongly, and one step of GW from it is unreliable.", "The gap with spin–orbit coupling isn't given. The coupling's effect is taken from r²SCAN's band edges, and without a hybrid the crystal has hardly any gap.", "The remaining notes are on the crystal's structure and ground state.", "The ground state's bands, in r²SCAN, touch or overlap only slightly, and that functional can close a real gap."]}, "run_times": {"this_property": ["G₀W₀@HSE06 quasiparticle energies with their ground state, 4 runs (22 atoms): from 51 s (2 k-points, 883 bands, 105 eV screening cutoff) to 2.4 min (2 k-points, 3,089 bands, 260 eV screening cutoff) on 16 vCPUs (AMD EPYC), summing to 6.0 min.", "G₀W₀@HSE06 quasiparticle energies with their ground state, 2 runs (22 atoms, 806 bands, 100 eV screening cutoff): 85 s (48 k-points) and 4.8 min (128 k-points) on 60 vCPUs (Intel Xeon).", "G₀W₀@HSE06 quasiparticle energies with their ground state (22 atoms, 2 k-points, 806 bands, 100 eV screening cutoff): 1.8 min on 4 vCPUs (AMD EPYC).", "r²SCAN single point with band energies, 2 runs (22 atoms, 144 k-points): 10 s (bands at 23 k-points) and 14 s (bands at 17 k-points) on 16 vCPUs (AMD EPYC).", "Together these used 8.1 vCPU-hours."]}}